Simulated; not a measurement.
{"formula": "ScInSe3", "space_group": "Cmc2_1", "property": "phonon spectrum", "method": {"name": "harmonic phonons by finite displacements in r²SCAN+rVV10", "program": "Our DFT code for the forces and phonopy 4.13 for the interpolation, with our own scripts for the force constants and sums", "known_error": "In our tests of r²SCAN, 11 of 136 crystals with a measured structure had an imaginary mode, and in 7 crystals whose lowest mode was at 20i to 73i cm⁻¹, VASP's lay within 9 cm⁻¹ of it."}, "notes": ["The force constants are from frozen waves at 6 distinct wavevectors, on a superlattice that is at least 7 Å across.", "The LO–TO splitting is from Born charges and ε∞ found by perturbation theory in our DFT code with r²SCAN.", "The optical frequencies at Γ are without the shift of the longitudinal modes.", "The zone's boundary is listed only where a wave doubles the cell.", "The dispersion's lines are in the reciprocal axes of the conventional cell, and run from Γ up to the wave that doubles the primitive cell. A point with * is interpolated, which is least sure for the lowest branches, and can make a real mode imaginary. At ζ = 0 the longitudinal modes have their shift for that direction. On a superlattice under 10 Å across, a low mode with * can be off by half or more, as one was in our test of HfVGe.", "A negative frequency is an imaginary one.", "Wavevectors q are in the reciprocal axes of the conventional cell. After ≡ comes the shortest equivalent one."], "caution": "Some of these results are doubtful; see the notes after them.", "structure": {"cell": {"a": 3.884, "b": 19.191, "c": 6.852}, "sites": [["Sc", "4a", 0, 0.1662, 0], ["In", "4a", 0, 0.3608, 0.0144], ["Se", "4a", 0, 0.0838, 0.3145], ["Se", "4a", 0, 0.2454, 0.6566], ["Se", "4a", 0, 0.4135, 0.3617]], "relaxed_in": "r²SCAN+rVV10", "starting_structure": "a calculated one from the Alexandria database"}, "values": {"has_imaginary_modes": true, "most_imaginary_frequency_cm-1": -12, "most_imaginary_at": "q = (1, 0, 0) ≡ (0, 1, 0)", "highest_frequency_cm-1": 288, "optical_frequencies_at_gamma_cm-1": [10, 31, 43, 48, 68, 69, 74, 104, 106, 106, 109, 112, 141, 147, 181, 187, 188, 191, 191, 193, 194, 196, 200, 227, 238, 275, 279], "highest_longitudinal_frequency_at_gamma_cm-1": 288, "frequencies_at_zone_boundary_cm-1": {"q = (1, 0, 0) ≡ (0, 1, 0)": [-12, -11, 22, 32, 32, 45, 46, 70, 71, 81, 98, 101, 107, 108, 112, 142, 148, 183, 187, 187, 191, 193, 193, 194, 196, 200, 232, 240, 279, 286], "q = (0, 0, 1/2)": [24, 24, 29, 29, 60, 60, 61, 61, 82, 82, 101, 101, 110, 110, 130, 130, 166, 166, 183, 183, 186, 186, 194, 194, 216, 216, 241, 241, 272, 272], "q = (1, 0, 1/2) ≡ (0, 1, 1/2)": [24, 24, 39, 39, 59, 59, 60, 60, 77, 77, 103, 103, 110, 110, 130, 130, 166, 166, 184, 184, 186, 186, 194, 194, 218, 218, 238, 238, 270, 270], "q = (1/2, 1/2, 0)": [38, 39, 42, 45, 76, 77, 89, 89, 105, 106, 111, 111, 120, 121, 149, 149, 155, 156, 184, 185, 202, 202, 209, 210, 214, 215, 218, 219, 258, 259], "q = (1/2, 1/2, 1/2)": [39, 39, 44, 44, 67, 67, 85, 85, 93, 93, 110, 110, 120, 120, 139, 139, 165, 165, 191, 191, 193, 193, 206, 206, 212, 212, 229, 229, 270, 270]}, "dispersion_cm-1": {"(ζ, 0, 0)": {"ζ = 0": [0, 0, 0, 10, 31, 43, 55, 68, 69, 74, 104, 106, 106, 109, 119, 141, 147, 181, 188, 189, 191, 191, 194, 196, 200, 227, 238, 267, 275, 279], "ζ = 1/2*": [38, 39, 43, 44, 77, 77, 89, 90, 105, 106, 111, 111, 120, 121, 149, 150, 156, 156, 184, 185, 202, 202, 209, 210, 214, 215, 218, 218, 258, 259], "ζ = 1": [-12, -11, 22, 32, 32, 45, 46, 70, 71, 81, 98, 101, 107, 108, 112, 142, 148, 183, 187, 187, 191, 193, 193, 194, 196, 200, 232, 240, 279, 286]}, "(0, ζ, 0)": {"ζ = 0": [0, 0, 0, 10, 31, 43, 48, 69, 71, 74, 104, 106, 106, 109, 112, 143, 147, 181, 187, 188, 191, 193, 193, 194, 196, 200, 227, 243, 279, 288], "ζ = 1/2*": [-11, -9, 18, 22, 32, 44, 47, 70, 71, 77, 102, 104, 106, 108, 112, 143, 147, 182, 187, 187, 191, 193, 193, 194, 196, 200, 229, 242, 279, 287], "ζ = 1": [-12, -11, 22, 32, 32, 45, 46, 70, 71, 81, 98, 101, 107, 108, 112, 142, 148, 183, 187, 187, 191, 193, 193, 194, 196, 200, 232, 240, 279, 286]}, "(0, 0, ζ)": {"ζ = 0": [0, 0, 0, 10, 31, 44, 48, 68, 69, 77, 106, 106, 108, 109, 112, 141, 147, 181, 187, 188, 191, 191, 193, 194, 200, 222, 238, 272, 275, 279], "ζ = 1/8*": [-5, 9, 13, 24, 37, 44, 49, 69, 69, 76, 106, 107, 107, 111, 112, 140, 148, 181, 187, 187, 189, 190, 193, 194, 201, 222, 238, 269, 274, 277], "ζ = 1/4*": [8, 17, 18, 39, 47, 49, 52, 67, 72, 77, 102, 107, 109, 111, 117, 137, 153, 178, 185, 187, 187, 187, 193, 194, 205, 222, 239, 261, 272, 275], "ζ = 1/2": [24, 24, 29, 29, 60, 60, 61, 61, 82, 82, 101, 101, 110, 110, 130, 130, 166, 166, 183, 183, 186, 186, 194, 194, 216, 216, 241, 241, 272, 272]}}, "density_of_states": {"bin_width_cm-1": 20, "percent_of_modes": [1, 8, 7, 8, 8, 11, 8, 4, 4, 15, 10, 7, 4, 4, 0], "percent_imaginary": 0.1}, "mean_frequency_cm-1": null, "zero_point_energy_meV_per_atom": null, "vibrational_entropy_J_per_K_mol_atoms": null, "isochoric_heat_capacity_J_per_K_mol_atoms": null}, "ground_state": {"method": "r²SCAN+rVV10", "program": "our DFT code", "energy_above_hull_meV_per_atom": 62, "magnetic_order": "none"}, "notes_on_the_results": {"notes": ["There are imaginary modes at 1 of the 6 wavevectors that were calculated. The lowest calculated mode is 12i cm⁻¹ at the zone-boundary point q = (1, 0, 0) ≡ (0, 1, 0). It has 60% of its kinetic energy on Se, 29% on In and 11% on Sc, and moves the atoms mostly along c. So the crystal would probably distort at 0 K, unless zero-point motion prevents it. Heat can make such a structure stable, which harmonic phonons can't show.", "The sums over the modes don't count as values, since they need every mode to be real. With every imaginary mode taken as a real one of the same size, the sums over the zone give a mean frequency of 141 cm⁻¹, a zero-point energy of 26.2 meV per atom, and at 298 K an entropy of 39.5 and a heat capacity of 23.8 J/(K·mol of atoms).", "The remaining notes are on the crystal's structure and ground state.", "At its size, the gap in r²SCAN+rVV10 is typically 20 to 40% too narrow, by our tests, and can be under half the real one."]}, "run_times": {"this_property": ["Our DFT code, r²SCAN+rVV10 single point, 81 runs: from 24 s (10 atoms, 256 k-points) to 99 s (20 atoms, 128 k-points) on 16 vCPUs (AMD EPYC), summing to 77 min.", "Our DFT code, r²SCAN DFPT permittivity and Born charges with their ground state (10 atoms, 135 k-points, further k-points of its own for the field's response): 49 s on 16 vCPUs (Intel Xeon).", "phonopy, phonon spectrum and thermal properties from given force constants (10 atoms): 3 s on 4 vCPUs (AMD EPYC).", "phonopy, phonon density of states from given force constants (10 atoms): 2 s on 4 vCPUs (AMD EPYC).", "phonopy, phonon dispersion from given force constants (10 atoms): 2 s on 4 vCPUs (AMD EPYC).", "Together these used 21 vCPU-hours."]}}